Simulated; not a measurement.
{"series": "On fluorinated monoclinic HfO₂(-111), with 18.3 F per nm², a reagent hands one Cl to one Hf atom that has 1 already, and leaves with one of the surface's halogen atoms", "what_changes": "the reagent", "about": "These values are gathered from the members' own records, and the series may have further members that aren't given here. A pair of members is compared in the methods that have both. The methods disagree on it if two put it in opposite orders, each by more than any stated margin, and it's otherwise too close to tell if one is within that margin. Signs are counted likewise. A percentage is null where the mean size is within the margin. Agreement between methods doesn't show that they're right.", "quantities": [{"quantity": "the barrier from the lowest earlier minimum on the surface to the saddle, in eV", "methods_and_checks": ["A model of a step in thermal atomic layer etching. Materials and reagents are varied systematically, so this pair needn't be a known or workable etch. A star marks what is bound to the surface. Each gas is the one written molecule, though some would condense or form dimers, as those of Al and Ga do strongly. Plane-wave PAW DFT on slabs in the DFT code, with no zero-point terms. A learned potential proposed the structures, r²SCAN+rVV10 converged them, and any other method is a single point on those. This sort missed our check against the temperatures at which chlorosilanes begin to exchange Cl for F on fluoride powders, which tests only an order. Over 14 cases, the path's highest point over the free reagent in r²SCAN+rVV10 put 16 of 22 like pairs (73%) in the measured order, where the mark was 75% and chance gives 50%. No other reagent or sort of surface was tested. Si(CH₃)₄, which doesn't react, lay above SiCl₄ on 5 of the 5 fluorides that have both values, where the mark was 5 of 6. No single step's measured barrier was found. RPBE has no dispersion term, so can put a state that dispersion binds, as it does a large adsorbed molecule, far too high. The methods' agreement is therefore also counted without it. A search with twice the effort and another seed led DFT to a highest saddle or a product over 0.1 eV lower in 8 of 28 repeated cases (by up to 1.19 eV), and to another sort of outcome in 3. On bare oxides alone, it found a lower one in 4 of 7. "], "members": [{"member": "AlCl(CH₃)₂", "note": "F* + AlCl(CH₃)₂ → Cl* + AlF(CH₃)₂. Al goes to a bridging F that isn't bonded to that Hf atom. In r²SCAN+rVV10 this path's own products lie 0.7 eV above the saddle. In r²SCAN+rVV10 another proposed path, which wasn't followed, has a saddle 0.7 eV lower. Once the gas had left, the ligand moved to another atom. Its own record lists a doubt.", "r²SCAN+rVV10": 0.81, "HSE06-D3(BJ)": 0.88, "rev-vdW-DF2": 0.81, "RPBE": 1.05, "ωB97M-V": 0.76}, {"member": "BCl₃", "note": "F* + BCl₃ → Cl* + BFCl₂. B goes to a bridging F that isn't bonded to that Hf atom. The path also pulls the metal atom from its site. Its own record lists a doubt.", "r²SCAN+rVV10": 1.01, "HSE06-D3(BJ)": 0.9, "rev-vdW-DF2": 0.83, "RPBE": 0.42, "ωB97M-V": 1.09}, {"member": "SiCl₄", "note": "F* + SiCl₄ → Cl* + SiFCl₃. Si goes to a terminal F that isn't bonded to that Hf atom. The path starts after a move of one of the surface's Cl, whose barrier is unknown. In r²SCAN+rVV10 this path's own products lie 0.5 eV above the saddle. No path was converged up to one of its minima, so a higher saddle may lie there. Its own record lists a doubt.", "r²SCAN+rVV10": 1.23, "HSE06-D3(BJ)": 1.24, "rev-vdW-DF2": 1.34, "RPBE": 2.3, "ωB97M-V": 1.16}, {"member": "TiCl₄", "note": "F* + TiCl₄ → Cl* + TiFCl₃. Ti goes to a bridging F that isn't bonded to that Hf atom. In r²SCAN+rVV10 this path's own products lie 0.3 eV above the saddle. Once the gas had left, the ligand moved to another atom. Its path's highest saddle is another motion's."}], "agreement": {"margin": 0.03, "all methods but RPBE": {"on_each_member's_sign": {"agree": 3, "disagree": 0}, "on_each_pair's_order": {"agree": 2, "disagree": 0, "too_close_to_tell": 1}}, "all methods": {"on_each_member's_sign": {"agree": 3, "disagree": 0}, "on_each_pair's_order": {"agree": 2, "disagree": 1}}, "HSE06-D3(BJ) against r²SCAN+rVV10": {"on_each_member's_sign": {"agree": 3, "disagree": 0}, "on_each_pair's_order": {"agree": 2, "disagree": 0, "too_close_to_tell": 1}, "mean_difference": -0.01, "mean_absolute_difference_as_percent_of_the_mean_size": 6.2, "mean_absolute_difference_in_changes_between_members_as_percent_of_their_mean_size": 42.9}, "rev-vdW-DF2 against r²SCAN+rVV10": {"on_each_member's_sign": {"agree": 3, "disagree": 0}, "on_each_pair's_order": {"agree": 2, "disagree": 0, "too_close_to_tell": 1}, "mean_difference": -0.0233, "mean_absolute_difference_as_percent_of_the_mean_size": 9.5, "mean_absolute_difference_in_changes_between_members_as_percent_of_their_mean_size": 69.0}, "ωB97M-V against r²SCAN+rVV10": {"on_each_member's_sign": {"agree": 3, "disagree": 0}, "on_each_pair's_order": {"agree": 3, "disagree": 0}, "mean_difference": -0.0133, "mean_absolute_difference_as_percent_of_the_mean_size": 6.6, "mean_absolute_difference_in_changes_between_members_as_percent_of_their_mean_size": 35.7}, "RPBE against r²SCAN+rVV10": {"on_each_member's_sign": {"agree": 3, "disagree": 0}, "on_each_pair's_order": {"agree": 2, "disagree": 1}, "mean_difference": 0.24, "mean_absolute_difference_as_percent_of_the_mean_size": 62.3, "mean_absolute_difference_in_changes_between_members_as_percent_of_their_mean_size": 395.2}}}, {"quantity": "the largest rise on the whole way from the reactants to the products, any desorption included, in eV", "methods_and_checks": ["A model of a step in thermal atomic layer etching. Materials and reagents are varied systematically, so this pair needn't be a known or workable etch. A star marks what is bound to the surface. Each gas is the one written molecule, though some would condense or form dimers, as those of Al and Ga do strongly. Plane-wave PAW DFT on slabs in the DFT code, with no zero-point terms. A learned potential proposed the structures, r²SCAN+rVV10 converged them, and any other method is a single point on those. This sort missed our check against the temperatures at which chlorosilanes begin to exchange Cl for F on fluoride powders, which tests only an order. Over 14 cases, the path's highest point over the free reagent in r²SCAN+rVV10 put 16 of 22 like pairs (73%) in the measured order, where the mark was 75% and chance gives 50%. No other reagent or sort of surface was tested. Si(CH₃)₄, which doesn't react, lay above SiCl₄ on 5 of the 5 fluorides that have both values, where the mark was 5 of 6. No single step's measured barrier was found. RPBE has no dispersion term, so can put a state that dispersion binds, as it does a large adsorbed molecule, far too high. The methods' agreement is therefore also counted without it. A search with twice the effort and another seed led DFT to a highest saddle or a product over 0.1 eV lower in 8 of 28 repeated cases (by up to 1.19 eV), and to another sort of outcome in 3. On bare oxides alone, it found a lower one in 4 of 7. "], "members": [{"member": "AlCl(CH₃)₂", "note": "F* + AlCl(CH₃)₂ → Cl* + AlF(CH₃)₂. Al goes to a bridging F that isn't bonded to that Hf atom. In r²SCAN+rVV10 this path's own products lie 0.7 eV above the saddle. In r²SCAN+rVV10 another proposed path, which wasn't followed, has a saddle 0.7 eV lower. Once the gas had left, the ligand moved to another atom. It runs up to this path's own products, which may lie far above their lowest form. In r²SCAN+rVV10 it is the leaving molecule's desorption (with any later settling of the surface), after the exchange, from the most strongly bound state that a separate search found, into which no path was calculated. Along the path alone it's 1.55 eV. Its own record lists a doubt.", "r²SCAN+rVV10": 2.02, "HSE06-D3(BJ)": 2.03, "rev-vdW-DF2": 1.64, "RPBE": 1.05, "ωB97M-V": 2.03}, {"member": "BCl₃", "note": "F* + BCl₃ → Cl* + BFCl₂. B goes to a bridging F that isn't bonded to that Hf atom. The path also pulls the metal atom from its site. Its own record lists a doubt.", "r²SCAN+rVV10": 1.01, "HSE06-D3(BJ)": 0.9, "rev-vdW-DF2": 0.83, "RPBE": 0.77, "ωB97M-V": 1.09}, {"member": "SiCl₄", "note": "No reliable value was found."}, {"member": "TiCl₄", "note": "No reliable value was found."}], "agreement": {"margin": 0.03, "all methods but RPBE": {"on_each_member's_sign": {"agree": 2, "disagree": 0}, "on_each_pair's_order": {"agree": 1, "disagree": 0}}, "all methods": {"on_each_member's_sign": {"agree": 2, "disagree": 0}, "on_each_pair's_order": {"agree": 1, "disagree": 0}}, "HSE06-D3(BJ) against r²SCAN+rVV10": {"on_each_member's_sign": {"agree": 2, "disagree": 0}, "on_each_pair's_order": {"agree": 1, "disagree": 0}, "mean_difference": -0.05, "mean_absolute_difference_as_percent_of_the_mean_size": 4.0, "mean_absolute_difference_in_changes_between_members_as_percent_of_their_mean_size": 11.9}, "rev-vdW-DF2 against r²SCAN+rVV10": {"on_each_member's_sign": {"agree": 2, "disagree": 0}, "on_each_pair's_order": {"agree": 1, "disagree": 0}, "mean_difference": -0.28, "mean_absolute_difference_as_percent_of_the_mean_size": 18.5, "mean_absolute_difference_in_changes_between_members_as_percent_of_their_mean_size": 19.8}, "ωB97M-V against r²SCAN+rVV10": {"on_each_member's_sign": {"agree": 2, "disagree": 0}, "on_each_pair's_order": {"agree": 1, "disagree": 0}, "mean_difference": 0.045, "mean_absolute_difference_as_percent_of_the_mean_size": 3.0, "mean_absolute_difference_in_changes_between_members_as_percent_of_their_mean_size": 6.9}, "RPBE against r²SCAN+rVV10": {"on_each_member's_sign": {"agree": 2, "disagree": 0}, "on_each_pair's_order": {"agree": 1, "disagree": 0}, "mean_difference": -0.605, "mean_absolute_difference_as_percent_of_the_mean_size": 39.9, "mean_absolute_difference_in_changes_between_members_as_percent_of_their_mean_size": 72.3}}}, {"quantity": "the saddle's energy from the gas, in eV", "methods_and_checks": ["A model of a step in thermal atomic layer etching. Materials and reagents are varied systematically, so this pair needn't be a known or workable etch. A star marks what is bound to the surface. Each gas is the one written molecule, though some would condense or form dimers, as those of Al and Ga do strongly. Plane-wave PAW DFT on slabs in the DFT code, with no zero-point terms. A learned potential proposed the structures, r²SCAN+rVV10 converged them, and any other method is a single point on those. This sort missed our check against the temperatures at which chlorosilanes begin to exchange Cl for F on fluoride powders, which tests only an order. Over 14 cases, the path's highest point over the free reagent in r²SCAN+rVV10 put 16 of 22 like pairs (73%) in the measured order, where the mark was 75% and chance gives 50%. No other reagent or sort of surface was tested. Si(CH₃)₄, which doesn't react, lay above SiCl₄ on 5 of the 5 fluorides that have both values, where the mark was 5 of 6. No single step's measured barrier was found. RPBE has no dispersion term, so can put a state that dispersion binds, as it does a large adsorbed molecule, far too high. The methods' agreement is therefore also counted without it. A search with twice the effort and another seed led DFT to a highest saddle or a product over 0.1 eV lower in 8 of 28 repeated cases (by up to 1.19 eV), and to another sort of outcome in 3. On bare oxides alone, it found a lower one in 4 of 7. "], "members": [{"member": "AlCl(CH₃)₂", "note": "F* + AlCl(CH₃)₂ → Cl* + AlF(CH₃)₂. Al goes to a bridging F that isn't bonded to that Hf atom. In r²SCAN+rVV10 this path's own products lie 0.7 eV above the saddle. In r²SCAN+rVV10 another proposed path, which wasn't followed, has a saddle 0.7 eV lower. Once the gas had left, the ligand moved to another atom. Its own record lists a doubt.", "r²SCAN+rVV10": -0.64, "HSE06-D3(BJ)": -0.65, "rev-vdW-DF2": -0.34, "RPBE": 1.02, "ωB97M-V": -0.72}, {"member": "BCl₃", "note": "F* + BCl₃ → Cl* + BFCl₂. B goes to a bridging F that isn't bonded to that Hf atom. The path also pulls the metal atom from its site. Its own record lists a doubt.", "r²SCAN+rVV10": 0.58, "HSE06-D3(BJ)": 0.4, "rev-vdW-DF2": 0.51, "RPBE": 0.77, "ωB97M-V": 0.63}, {"member": "SiCl₄", "note": "F* + SiCl₄ → Cl* + SiFCl₃. Si goes to a terminal F that isn't bonded to that Hf atom. The path starts after a move of one of the surface's Cl, whose barrier is unknown. In r²SCAN+rVV10 this path's own products lie 0.5 eV above the saddle. No path was converged up to one of its minima, so a higher saddle may lie there. Its own record lists a doubt.", "r²SCAN+rVV10": 0.78, "HSE06-D3(BJ)": 0.65, "rev-vdW-DF2": 0.99, "RPBE": 2.64, "ωB97M-V": 0.66}, {"member": "TiCl₄", "note": "F* + TiCl₄ → Cl* + TiFCl₃. Ti goes to a bridging F that isn't bonded to that Hf atom. In r²SCAN+rVV10 this path's own products lie 0.3 eV above the saddle. Once the gas had left, the ligand moved to another atom. Its path's highest saddle is another motion's."}], "agreement": {"margin": 0.03, "all methods but RPBE": {"on_each_member's_sign": {"agree": 3, "disagree": 0}, "on_each_pair's_order": {"agree": 2, "disagree": 0, "too_close_to_tell": 1}}, "all methods": {"on_each_member's_sign": {"agree": 2, "disagree": 1}, "on_each_pair's_order": {"agree": 1, "disagree": 1, "too_close_to_tell": 1}}, "HSE06-D3(BJ) against r²SCAN+rVV10": {"on_each_member's_sign": {"agree": 3, "disagree": 0}, "on_each_pair's_order": {"agree": 3, "disagree": 0}, "mean_difference": -0.107, "mean_absolute_difference_as_percent_of_the_mean_size": 16.0, "mean_absolute_difference_in_changes_between_members_as_percent_of_their_mean_size": 12.0}, "rev-vdW-DF2 against r²SCAN+rVV10": {"on_each_member's_sign": {"agree": 3, "disagree": 0}, "on_each_pair's_order": {"agree": 3, "disagree": 0}, "mean_difference": 0.147, "mean_absolute_difference_as_percent_of_the_mean_size": 29.0, "mean_absolute_difference_in_changes_between_members_as_percent_of_their_mean_size": 26.1}, "ωB97M-V against r²SCAN+rVV10": {"on_each_member's_sign": {"agree": 3, "disagree": 0}, "on_each_pair's_order": {"agree": 2, "disagree": 0, "too_close_to_tell": 1}, "mean_difference": -0.05, "mean_absolute_difference_as_percent_of_the_mean_size": 12.5, "mean_absolute_difference_in_changes_between_members_as_percent_of_their_mean_size": 12.0}, "RPBE against r²SCAN+rVV10": {"on_each_member's_sign": {"agree": 2, "disagree": 1}, "on_each_pair's_order": {"agree": 2, "disagree": 1}, "mean_difference": 1.24, "mean_absolute_difference_as_percent_of_the_mean_size": 185.5, "mean_absolute_difference_in_changes_between_members_as_percent_of_their_mean_size": 117.6}}}, {"quantity": "the adsorption energy, in eV", "methods_and_checks": ["A model of a step in thermal atomic layer etching. Materials and reagents are varied systematically, so this pair needn't be a known or workable etch. A star marks what is bound to the surface. Each gas is the one written molecule, though some would condense or form dimers, as those of Al and Ga do strongly. Plane-wave PAW DFT on slabs in the DFT code, with no zero-point terms. A learned potential proposed the structures, r²SCAN+rVV10 converged them, and any other method is a single point on those. This sort missed our check against the temperatures at which chlorosilanes begin to exchange Cl for F on fluoride powders, which tests only an order. Over 14 cases, the path's highest point over the free reagent in r²SCAN+rVV10 put 16 of 22 like pairs (73%) in the measured order, where the mark was 75% and chance gives 50%. No other reagent or sort of surface was tested. Si(CH₃)₄, which doesn't react, lay above SiCl₄ on 5 of the 5 fluorides that have both values, where the mark was 5 of 6. No single step's measured barrier was found. RPBE has no dispersion term, so can put a state that dispersion binds, as it does a large adsorbed molecule, far too high. The methods' agreement is therefore also counted without it. A search with twice the effort and another seed led DFT to a highest saddle or a product over 0.1 eV lower in 8 of 28 repeated cases (by up to 1.19 eV), and to another sort of outcome in 3. On bare oxides alone, it found a lower one in 4 of 7. "], "members": [{"member": "AlCl(CH₃)₂", "note": "F* + AlCl(CH₃)₂ → Cl* + AlF(CH₃)₂. The gas is bound as an adduct, by its Al to the surface's F. Once the gas had left, the ligand moved to another atom. Its own record lists a doubt.", "r²SCAN+rVV10": -1.45, "HSE06-D3(BJ)": -1.53, "rev-vdW-DF2": -1.15, "RPBE": -0.03, "ωB97M-V": -1.48}, {"member": "BCl₃", "note": "F* + BCl₃ → Cl* + BFCl₂. Its own record lists a doubt.", "r²SCAN+rVV10": -0.43, "HSE06-D3(BJ)": -0.5, "rev-vdW-DF2": -0.32, "RPBE": 0.35, "ωB97M-V": -0.47}, {"member": "SiCl₄", "note": "F* + SiCl₄ → Cl* + SiFCl₃. Its own record lists a doubt.", "r²SCAN+rVV10": -0.46, "HSE06-D3(BJ)": -0.59, "rev-vdW-DF2": -0.35, "RPBE": 0.35, "ωB97M-V": -0.5}, {"member": "TiCl₄", "note": "No reliable value was found."}], "agreement": {"margin": 0.03, "all methods but RPBE": {"on_each_member's_sign": {"agree": 3, "disagree": 0}, "on_each_pair's_order": {"agree": 2, "disagree": 0, "too_close_to_tell": 1}}, "all methods": {"on_each_member's_sign": {"agree": 0, "disagree": 2, "too_close_to_tell": 1}, "on_each_pair's_order": {"agree": 2, "disagree": 0, "too_close_to_tell": 1}}, "HSE06-D3(BJ) against r²SCAN+rVV10": {"on_each_member's_sign": {"agree": 3, "disagree": 0}, "on_each_pair's_order": {"agree": 2, "disagree": 0, "too_close_to_tell": 1}, "mean_difference": -0.0933, "mean_absolute_difference_as_percent_of_the_mean_size": 12.0, "mean_absolute_difference_in_changes_between_members_as_percent_of_their_mean_size": 5.9}, "rev-vdW-DF2 against r²SCAN+rVV10": {"on_each_member's_sign": {"agree": 3, "disagree": 0}, "on_each_pair's_order": {"agree": 2, "disagree": 0, "too_close_to_tell": 1}, "mean_difference": 0.173, "mean_absolute_difference_as_percent_of_the_mean_size": 22.2, "mean_absolute_difference_in_changes_between_members_as_percent_of_their_mean_size": 18.6}, "ωB97M-V against r²SCAN+rVV10": {"on_each_member's_sign": {"agree": 3, "disagree": 0}, "on_each_pair's_order": {"agree": 2, "disagree": 0, "too_close_to_tell": 1}, "mean_difference": -0.0367, "mean_absolute_difference_as_percent_of_the_mean_size": 4.7, "mean_absolute_difference_in_changes_between_members_as_percent_of_their_mean_size": 1.0}, "RPBE against r²SCAN+rVV10": {"on_each_member's_sign": {"agree": 0, "disagree": 2, "too_close_to_tell": 1}, "on_each_pair's_order": {"agree": 2, "disagree": 0, "too_close_to_tell": 1}, "mean_difference": 1.0, "mean_absolute_difference_as_percent_of_the_mean_size": 128.6, "mean_absolute_difference_in_changes_between_members_as_percent_of_their_mean_size": 62.7}}}, {"quantity": "the reaction energy, in eV", "methods_and_checks": ["A model of a step in thermal atomic layer etching. Materials and reagents are varied systematically, so this pair needn't be a known or workable etch. A star marks what is bound to the surface. Each gas is the one written molecule, though some would condense or form dimers, as those of Al and Ga do strongly. Plane-wave PAW DFT on slabs in the DFT code, with no zero-point terms. A learned potential proposed the structures, r²SCAN+rVV10 converged them, and any other method is a single point on those. This sort missed our check against the temperatures at which chlorosilanes begin to exchange Cl for F on fluoride powders, which tests only an order. Over 14 cases, the path's highest point over the free reagent in r²SCAN+rVV10 put 16 of 22 like pairs (73%) in the measured order, where the mark was 75% and chance gives 50%. No other reagent or sort of surface was tested. Si(CH₃)₄, which doesn't react, lay above SiCl₄ on 5 of the 5 fluorides that have both values, where the mark was 5 of 6. No single step's measured barrier was found. RPBE has no dispersion term, so can put a state that dispersion binds, as it does a large adsorbed molecule, far too high. The methods' agreement is therefore also counted without it. A search with twice the effort and another seed led DFT to a highest saddle or a product over 0.1 eV lower in 8 of 28 repeated cases (by up to 1.19 eV), and to another sort of outcome in 3. On bare oxides alone, it found a lower one in 4 of 7. "], "members": [{"member": "AlCl(CH₃)₂", "note": "F* + AlCl(CH₃)₂ → Cl* + AlF(CH₃)₂. Once the gas had left, the ligand moved to another atom. It's to the product of this one path. Its own record lists a doubt.", "r²SCAN+rVV10": 0.1, "HSE06-D3(BJ)": -0.01, "rev-vdW-DF2": 0.07, "RPBE": 0.24, "ωB97M-V": 0.09}, {"member": "BCl₃", "note": "No reliable value was found."}, {"member": "SiCl₄", "note": "No reliable value was found."}, {"member": "TiCl₄", "note": "F* + TiCl₄ → Cl* + TiFCl₃. Once the gas had left, the ligand moved to another atom. It's to the product of this one path. Its own record lists a doubt.", "r²SCAN+rVV10": 0.11, "HSE06-D3(BJ)": -0.01, "rev-vdW-DF2": 0.11, "RPBE": 0.21, "ωB97M-V": 0.07}], "agreement": {"margin": 0.03, "all methods but RPBE": {"on_each_member's_sign": {"agree": 0, "disagree": 0, "too_close_to_tell": 2}, "on_each_pair's_order": {"agree": 0, "disagree": 0, "too_close_to_tell": 1}}, "all methods": {"on_each_member's_sign": {"agree": 0, "disagree": 0, "too_close_to_tell": 2}, "on_each_pair's_order": {"agree": 0, "disagree": 0, "too_close_to_tell": 1}}, "HSE06-D3(BJ) against r²SCAN+rVV10": {"on_each_member's_sign": {"agree": 0, "disagree": 0, "too_close_to_tell": 2}, "on_each_pair's_order": {"agree": 0, "disagree": 0, "too_close_to_tell": 1}, "mean_difference": -0.115, "mean_absolute_difference_as_percent_of_the_mean_size": 109.5, "mean_absolute_difference_in_changes_between_members_as_percent_of_their_mean_size": null}, "rev-vdW-DF2 against r²SCAN+rVV10": {"on_each_member's_sign": {"agree": 2, "disagree": 0}, "on_each_pair's_order": {"agree": 0, "disagree": 0, "too_close_to_tell": 1}, "mean_difference": -0.015, "mean_absolute_difference_as_percent_of_the_mean_size": 14.3, "mean_absolute_difference_in_changes_between_members_as_percent_of_their_mean_size": null}, "ωB97M-V against r²SCAN+rVV10": {"on_each_member's_sign": {"agree": 2, "disagree": 0}, "on_each_pair's_order": {"agree": 0, "disagree": 0, "too_close_to_tell": 1}, "mean_difference": -0.025, "mean_absolute_difference_as_percent_of_the_mean_size": 23.8, "mean_absolute_difference_in_changes_between_members_as_percent_of_their_mean_size": null}, "RPBE against r²SCAN+rVV10": {"on_each_member's_sign": {"agree": 2, "disagree": 0}, "on_each_pair's_order": {"agree": 0, "disagree": 0, "too_close_to_tell": 1}, "mean_difference": 0.12, "mean_absolute_difference_as_percent_of_the_mean_size": 114.3, "mean_absolute_difference_in_changes_between_members_as_percent_of_their_mean_size": null}}}]}